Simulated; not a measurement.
{"formula": "Ni7AlSb2P2", "space_group": "I4/mmm", "property": "electric field gradients and quadrupole couplings", "method": {"name": "r²SCAN", "program": "our DFT code", "known_error": "In our tests on 74 crystals, 83 quadrupole couplings of various elements lay typically 10% from the measured ones, and within 25% four times in five, though small ones can be far off."}, "notes": ["The gradients are for atoms at rest. Vzz is the tensor's principal value of largest size. A coupling is the size of eQVzz/h, for the isotope's tabulated quadrupole moment Q (Stone, IAEA, INDC(NDS)-0833, 2021). A site's number counts its element's sites in the structure's order.", "Spin–orbit coupling is left out, which can move the gradients at and beside Sb. In our tests it moved some heavy elements' by next to nothing, and Bi's in Bi₂Se₃ by over half."], "caution": "Some of these results are doubtful; see the notes after them.", "structure": {"cell": {"a": 3.564, "c": 27.24}, "sites": [["Ni", "2a", 0, 0, 0], ["Ni", "4e", 0, 0, 0.1924], ["Ni", "8g", 0, 0.5, 0.0654], ["Al", "2b", 0, 0, 0.5], ["Sb", "4e", 0, 0, 0.2894], ["P", "4e", 0, 0, 0.1118]], "relaxed_in": "r²SCAN", "starting_structure": "a calculated one from the Alexandria database"}, "values": {"sites": {"Ni1": {"Vzz_1e21_V_per_m2": -3.22, "asymmetry": 0.0, "isotope": "61Ni", "quadrupole_coupling_size_MHz": 12.6, "highest_NQR_line_MHz": 6.31}, "Ni2": {"Vzz_1e21_V_per_m2": -5.22, "asymmetry": 0.0, "isotope": "61Ni", "quadrupole_coupling_size_MHz": 20.5, "highest_NQR_line_MHz": 10.2}, "Ni3": {"Vzz_1e21_V_per_m2": 0.51, "asymmetry": 0.2, "isotope": "61Ni", "quadrupole_coupling_size_MHz": 1.98, "highest_NQR_line_MHz": 0.997}, "Al": {"Vzz_1e21_V_per_m2": -0.22, "asymmetry": 0.0, "isotope": "27Al", "quadrupole_coupling_size_MHz": 0.791, "highest_NQR_line_MHz": 0.237}, "Sb": {"Vzz_1e21_V_per_m2": 5.03, "asymmetry": 0.0, "Vzz_axis": "along c (towards a neighbouring Ni)", "isotope": "121Sb", "quadrupole_coupling_size_MHz": 66.1, "highest_NQR_line_MHz": 19.8}, "P": {"Vzz_1e21_V_per_m2": -2.55, "asymmetry": 0.0}}}, "ground_state": {"method": "r²SCAN", "program": "our DFT code", "energy_above_hull_meV_per_atom": 89, "magnetic_order": "none"}, "notes_on_the_results": {"notes": ["By Löwdin's projections, Sb's p orbital along the axis of Vzz holds 1.08 electrons, and the two across it 1.13 each on average. These counts move charge from anions to cations, so they compare only between sites with like neighbours, and to about 0.03 electron. In our tests an imbalance of under 0.2 electron followed the gradient poorly.", "The gradient at Ni1, Ni2 and Ni3 is less sure than the known error says. In our repeats of gradients over 0.3 × 10²¹ V/m² that passed our other checks, our DFT code's and VASP's sizes differed by over a quarter at 17 of 48 sites of Ni and 12 of 44 of Ir, against 4% of all others.", "At Ni1, Ni2, Ni3, Al and P, a coarser mesh of k-points may change the gradient by up to a quarter, or by 0.04 × 10²¹ V/m² where it is small."]}, "run_times": {"this_property": ["Our DFT code, r²SCAN single point with electric field gradients (12 atoms, 1,323 k-points): 34 s on 16 vCPUs (Intel Xeon).", "Our DFT code, r²SCAN single point with electric field gradients (12 atoms, 512 k-points): 42 s on 4 vCPUs (Intel Xeon).", "Our DFT code, r²SCAN single point (12 atoms, 512 k-points): 59 s on 4 vCPUs (Intel Xeon).", "Together these used 16 vCPU-minutes."]}}